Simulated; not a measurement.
{"formula": "Mg14CoVO16", "space_group": "P4/mmm", "property": "magnetic ground state among collinear orders", "method": {"name": "r²SCAN+U (U = 2.3 eV on Co and 1 eV on V)", "program": "dft", "known_error": "On oxides and halides with a U in our tests, it told rightly whether a magnet has a net moment or is an antiferromagnet in 158 of 184, missed measured ordered moments by 0.3 μB on average, and gave an order to 10 of 11 that really have none. Its competing phases and elements may have used any of our builds. Put on one zero, their energies agreed within 0.13 meV per atom in nine of ten, but about one magnetic run in fifty ended in another state."}, "notes": ["The moments are spins alone, and a site's is that within a sphere whose radius is about 0.4 of its atom's shortest bond.", "A label such as O5 counts that element's sites, in the structure's order.", "In our tests on oxides, the gap in r²SCAN with a U missed measured ones by 0.5 eV on average, and was about as often too wide as too narrow."], "caution": "Some of these results are doubtful; see the notes after them.", "structure": {"cell": {"a": 8.435, "c": 4.219}, "sites": [["Mg", "2e", 0, 0.5, 0.5], ["Mg", "4k", 0.2494, 0.2494, 0.5], ["Mg", "4l", 0.2498, 0, 0], ["Mg", "4n", 0.249, 0.5, 0], ["Co", "1b", 0, 0, 0.5], ["V", "1d", 0.5, 0.5, 0.5], ["O", "1a", 0, 0, 0], ["O", "1c", 0.5, 0.5, 0], ["O", "2f", 0, 0.5, 0], ["O", "4j", 0.2499, 0.2499, 0], ["O", "4m", 0.2525, 0, 0.5], ["O", "4o", 0.2453, 0.5, 0.5]], "relaxed_in": "r²SCAN+U (U = 2.3 eV on Co and 1 eV on V)", "starting_structure": "a calculated one from the Materials Project"}, "values": {"magnetic_order": "antiferromagnetic", "kind_of_order_is_decided_in_this_method": true, "net_moment_μB_per_formula_unit": 0.0, "site_moments_μB": {"Co": [2.59, -2.59], "V": [2.19, -2.19], "O5": [0.04, -0.04]}, "list_of_orders": [{"order": "the ground state's order (spins opposed in all of the Co–Co pairs at 4.22 Å, all of the V–V pairs at 4.22 Å and all of the Co–V pairs at 5.96 Å)", "energy_meV_per_magnetic_atom": -38}, {"order": "spins opposed in all of the Co–Co pairs at 4.22 Å, all of the V–V pairs at 4.22 Å and half of the Co–V pairs at 5.96 Å", "energy_meV_per_magnetic_atom": -37}, {"order": "spins opposed in all of the Co–Co pairs at 4.22 Å, all of the V–V pairs at 4.22 Å and none of the Co–V pairs at 5.96 Å", "energy_meV_per_magnetic_atom": -37}, {"order": "Co opposed to V (spins opposed in none of the Co–Co pairs at 4.22 Å, none of the V–V pairs at 4.22 Å and all of the Co–V pairs at 5.96 Å)", "energy_meV_per_magnetic_atom": -0.6}, {"order": "parallel spins", "energy_meV_per_magnetic_atom": 0}]}, "ground_state": {"method": "r²SCAN+U", "program": "dft", "energy_above_hull_meV_per_atom": 35}, "notes_on_the_results": {"notes": ["By their coarse meshes of k-points, the list's energies can be several meV off.", "The lowest calculated mixture of competing phases rests on the fitted energy of Co, with which that metal's compounds are usually off by 0.1 eV for each of its atoms, and seldom by over 0.3. Alloys and other metal-rich compounds of Co are left out in r²SCAN+U, and one of them might lower the mixture.", "Spins are opposed in all of the Co–Co pairs at 4.22 Å and in all of the V–V pairs at 4.22 Å. The pairs that O bridges at over 140° are Co–O–Co at 4.22 Å (180°), all opposed; and V–O–V at 4.22 Å (180°), all opposed.", "This is the lowest state found from nine collinear starts. The list's distances and energies, per Co or V atom, are from rougher runs with fewer k-points, on the structure relaxed from parallel spins. With the two compared states relaxed and with the full k-points, this state lies 38 meV per Co or V atom below parallel spins. The list leaves out further states, from −21 up.", "The electrons with a U may settle in several states, and this is the lowest that a search found in this cell. The orbitals with a U have less symmetry than the starting structure, and the atoms were free to follow. A run that starts from free atoms' orbitals, with high parallel spins, ends instead in a metal. That lies 21 meV per atom above the lowest state that a search of the orbitals finds, with both on a starting guess that a learned potential had relaxed and DFT hadn't."]}}